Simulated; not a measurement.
{"formula": "Ba2MgWO6", "space_group": "Fm-3m", "property": "point defect", "of": {"defect": "W vacancy"}, "method": {"name": "HSE06 supercell at one k-point, with the atoms held where r²SCAN left them after a search in PBEsol, and corrected for its size", "program": "VASP 6.6.1, with our DFT code for the band gap and the permittivities, and pydefect 0.10.1 for the correction", "known_error": "This sort of defect wasn't checked systematically, but donors' levels deeper than 0.1 eV were 0.3 eV from measured ones on average, and anion vacancies' 0.5 eV; it binds localised holes less deeply than our study in r²SCAN, by up to 2 eV in the widest gaps."}, "notes": ["Only the nearest neighbours are listed, so longer bonds may be left out.", "In such a compound of W, HSE06's gap may be too wide as well as too narrow, and the levels' depths err with it.", "The remaining notes are on the crystal's structure and ground state.", "In a wide-gap oxide of Ti, V, Nb, Ta, Mo or W, the gap in r²SCAN is typically 0 to 15% below the measured edge of absorption, by our tests."], "caution": "Some of these results are doubtful; see the notes after them.", "structure": {"cell": {"a": 8.113}, "sites": [["Ba", "8c", 0.25, 0.25, 0.25], ["Mg", "4a", 0, 0, 0], ["W", "4b", 0.5, 0.5, 0.5], ["O", "24e", 0.262, 0, 0]], "relaxed_in": "r²SCAN", "starting_structure": "a measured one from the Crystallography Open Database"}, "values": {"host_band_gap_eV": 4.32, "stable_charges": null, "transition_levels": [{"charges": "+3/+1", "above_valence_band_eV": null, "below_conduction_band_eV": null}, {"charges": "+1/-2", "above_valence_band_eV": null, "below_conduction_band_eV": null}, {"charges": "-2/-6", "above_valence_band_eV": 2.81, "below_conduction_band_eV": 1.51}]}, "ground_state": {"method": "r²SCAN", "program": "our DFT code", "energy_above_hull_meV_per_atom": 0, "magnetic_order": "none"}, "notes_on_the_results": {"notes": ["Charges from +4 to −6 were calculated, in a supercell of 60 atoms whose images lie 9.9 Å apart. There, at one mean-value k-point, away from Γ, VASP relaxed 79 defect structures with PBEsol, and then, with r²SCAN, the best at each charge that the defect held. A relaxation stops, often at its first step in the second functional, once it is predicted to gain under 4 meV more in the first or 8 meV in the second, and that gain is counted. One that runs out of steps may have up to 50 meV left. The size correction (after Kumagai and Oba) uses a static permittivity of 21.", "VASP then ran HSE06 on twelve of the defect's structures and on the perfect cell, with the atoms held. Those are the states that were stable in r²SCAN or might become so, and the hybrid hasn't tested any other charge. The valence-band top is the perfect cell's highest level, moved by r²SCAN's step from its k-point to the true top, and the gap of 4.3 eV is HSE06's by our DFT code. These values leave out spin–orbit coupling, which narrows the ground state's gap by 0.03 eV.", "The study in r²SCAN has these doubts. The closed shell at a charge of +2 came out unstable beside a stable open one, from whose structure it wasn't started. So a lower form or spin of it may have been missed, and its energy and levels aren't settled. The closed shell at a charge of 0 came out unstable beside a stable open one, from whose structure it wasn't started. So a lower form or spin of it may have been missed, and its energy and levels aren't settled. That charge may be the lowest in mid-gap, so the energy there isn't settled. With the Fermi level at the conduction-band bottom, Mg on W's site and a distant vacancy of Mg together cost 4.6 eV less, so there this vacancy may turn into such a pair. By this method a hole also traps itself in the perfect crystal, by 0.46 eV, so no more than the rest of its depth binds it to the defect. The hybrid ran only on its structures, so a level beside a charge of +2 and 0 isn't settled here either.", "As the Fermi level rises through the gap, the defect's charge seems to go from +3 to +1, then −2, then −6. (+3/+1) isn't settled, and came out 1.62 eV above the valence-band top and 2.70 eV below the conduction-band bottom. It takes more than one electron at once (negative U), and there the charge +2 lies 0.97 eV higher. (+1/−2) isn't settled, and came out 2.01 eV above the valence-band top and 2.31 eV below the conduction-band bottom. It takes more than one electron at once (negative U), and there the charge 0 lies 0.15 eV higher and −1 lies 0.21 eV higher. (−2/−6) lies 2.81 eV above the valence-band top and 1.51 eV below the conduction-band bottom. It takes more than one electron at once (negative U), and there the charge −3 lies 0.23 eV higher, −4 lies 0.57 eV higher and −5 lies 0.01 eV higher.", "Counting from the valence-band top, the study from r²SCAN's energies, in the same gap, has (+4/+3) at 0.32 eV; (+3/+1) at 1.58 eV; (+1/−1) at 1.90 eV; (−1/−2) at 2.11 eV; (−2/−5) at 2.69 eV; (−5/−6) at 2.91 eV. That study's energy at a charge of −5 isn't plain r²SCAN's, whose self-interaction tends to spread a carrier. The trapped hole's energy is taken from its orbital, as calculated in the same structure without that carrier. Not all of that study's levels are settled.", "At a charge of −6, its 6 nearest O (at first 1.93 Å away) move about 0.3 Å outwards. At a charge of −2, one O atom nearby moves 1.6 Å towards the site, and then has 2 O at 1.48 Å. At a charge of +1, with one unpaired electron and 51% of the atoms' spin on one O, one O atom nearby moves 1.5 Å, and then has 2 O at 1.46 Å, while one other O atom moves 1.4 Å, and 5 atoms have between them formed 3 O–O bonds of 1.41 to 1.46 Å. At a charge of +3, with one unpaired electron and 88% of the atoms' spin on five O, one O atom nearby moves 1.5 Å, and then has 2 O at 1.42 Å, while one other O atom moves 1.5 Å, and 6 atoms have between them formed 4 O–O bonds of 1.42 Å.", "At a charge of +1, HSE06 leaves a force of 1.6 eV/Å, net of any in the perfect cell, on an atom, so that state might gain up to some tenths of an eV by relaxing. With self-interaction taken out, the study in r²SCAN traps a hole 2.91 eV from the valence-band top, at a charge of −5. Methods can differ by half an eV or more on such a carrier, even on one structure.", "At a charge of −4 or above, the vacancy's holes can bond the anions around it in many ways. So further starting structures brought those anions together, or moved one towards the empty site. The most promising new structures, if any, were also relaxed in r²SCAN, and count where it finds them clearly lower. A still lower one isn't ruled out. At a charge of −6 the correction for the cell's size is 5.9 eV. It takes the charge as a point, and hasn't been tested here at so high a charge, so what rests on that state is less sure than usual."]}, "run_times": {"this_property": ["Our DFT code, HSE06 single point (10 atoms, 4×4×4 k-mesh): 11 s on 16 vCPUs (AMD EPYC).", "Our DFT code, r²SCAN single point with band energies (10 atoms, 5×5×5 k-mesh, bands at 4 k-points): 7 s on 4 vCPUs (Intel Xeon Platinum 8488C).", "Our DFT code, r²SCAN DFPT Γ-point phonons, permittivity and Born charges with their ground state (10 atoms, 4×4×4 k-mesh, further k-points of its own for the field's response): 27 s on 4 vCPUs (AMD EPYC).", "pydefect, finite-size charge corrections, 107 runs: 2 to 3 s each on 4 vCPUs, summing to 4.3 min.", "Its runs, timed or not, include those on the perfect crystal, and the semilocal search for the defect's structures."]}}